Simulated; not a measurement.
{"formula": "Bi2TeS2", "space_group": "R3m", "property": "lattice thermal conductivity", "of": {"temperature_K": 600}, "method": {"name": "the phonons' Boltzmann equation with three-phonon, four-phonon and isotope scattering, and wave-like tunnelling between branches, on forces from r²SCAN+rVV10", "program": "The DFT code, phono3py 4.13 and FourPhonon 1.3, with our own scripts for the force constants", "known_error": "In our tests near 300 K, some in PBEsol, crystals that were too anharmonic for this method or had imaginary modes came out at 0.3 to 4 times the measured value."}, "notes": ["Te and S are ordered here on sites with like surroundings, over which a real sample may mix them at random. The conductivity is the ordered model's. Scattering by disorder is left out, so the disordered alloy's may be several times lower, above all where it mixes unlike masses.", "An element's sites are numbered in the order in which the structure lists them.", "Wavevectors q are in the reciprocal axes of the conventional cell.", "The vibrations are calculated without spin–orbit coupling, which can shift them with such heavy atoms.", "The remaining notes are on the crystal's structure and ground state.", "The ground state's two gaps alone don't show whether spin–orbit coupling has inverted the bands.", "Without spin–orbit coupling, the gap in r²SCAN+rVV10 of a compound of Pb, Bi or Po can be far wider than the real one, as it is in PbTe and Bi₂Te₃.", "With spin–orbit coupling a gap in r²SCAN+rVV10 is usually too narrow, unless the bands are inverted, so it needn't be nearer the real one than the gap without."], "caution": "Some of these results are doubtful; see the notes after them.", "values": {"conductivity_W_per_m_K": null}, "structure": {"cell": {"a": 4.135, "c": 29.173}, "sites": [["Bi", "3a", 0, 0, 0], ["Bi", "3a", 0, 0, 0.2097], ["Te", "3a", 0, 0, 0.3957], ["S", "3a", 0, 0, 0.6035], ["S", "3a", 0, 0, 0.829]], "relaxed_in": "r²SCAN+rVV10", "starting_structure": "a calculated one, made by putting other elements into a structure from the Materials Project or the Crystallography Open Database and relaxing it with the learned potential PET-OMat"}, "ground_state": {"method": "r²SCAN+rVV10", "program": "dft", "energy_above_hull_meV_per_atom": 21, "magnetic_order": "none"}, "notes_on_the_results": {"notes": ["The conductivity isn't settled, since at 600 K the calculated widths of its phonons are on average 10.7% of their frequencies, and we trust this perturbation theory only up to 8%. The fitted force constants give no imaginary phonon.", "Much of the heat would pass by tunnelling between modes, which this method overestimates in a crystal of weakly bound layers, chains or molecules. The solution itself came to 0.94 W/(m K), as a mean over directions. That and the figures below may be far off, and count as no values. In our tests, crystals that were too anharmonic mostly came out at 0.4 to 0.9 times their measured conductivities, but CuI at 4 times. The force constants were fitted to the forces in 166 randomly displaced supercells, with Born charges found by perturbation theory with r²SCAN.", "By direction, the solution came to 1.16 W/(m K) in the plane of a and b, and 0.50 along c. The lowest isn't settled, since much of it is tunnelling between modes, which this method overestimates across weakly bound layers or chains.", "The heat capacity is 1.43 MJ/(m³ K). In displacements as large as classical thermal motion's, the cubic forces are 26% of the harmonic ones. The strongest bonds set that figure, which says little of a loosely held atom. Over all the modes, most of which carry little heat, the phonons' widths are on average 10.7% of their frequencies. Four-phonon collisions make 14% of the scattering of those that carry the heat.", "Half of the heat is carried by phonons below 22 cm⁻¹, and nine tenths below 73, in a spectrum that reaches 253. Half is carried by free paths of over 20 nm, in modes that hold 0.67% of the heat capacity. Half is carried by phonons that are faster than 1.5 km/s, and half by those that live longer than 11 ps. These medians follow whichever modes still carry the heat, so more scattering can raise them.", "By frequency, in steps of 20 cm⁻¹ from zero, the shares of the heat are 41, 33, 13, 5, 1 and 2%, with 5% above 120. By branch, counted from the lowest at each wavevector, the first 6 carry 28, 23, 29, 5, 6 and 2%, and the other 9 together 7%.", "These are the 8 modes with the largest shares of the heat on this mesh of 2,601 wavevectors, each with its number of equivalent wavevectors, its frequency, speed and lifetime, and their joint share: branch 3 at q = (0, 0, 1/3), ×2, 9 cm⁻¹, 2.3 km/s, 200 ps, 4.5%; branch 3 at q = (1/17, 0, 0), ×6, 19 cm⁻¹, 3.4 km/s, 17 ps, 3.7%; branch 1 at q = (1/17, 0, 0), ×6, 9 cm⁻¹, 1.7 km/s, 60 ps, 3.3%; branch 3 at q = (1/17, 0, 1/3), ×6, 19 cm⁻¹, 3.0 km/s, 22 ps, 3.0%; branch 1 at q = (0, 1/17, 1/3), ×6, 10 cm⁻¹, 1.4 km/s, 96 ps, 2.8%; branch 3 at q = (0, 1/17, 1/3), ×6, 21 cm⁻¹, 3.1 km/s, 18 ps, 2.6%; branch 2 at q = (1/17, 0, 0), ×6, 11 cm⁻¹, 2.0 km/s, 31 ps, 2.3%; branch 1 at q = (1/17, 1/17, 1/3), ×12, 15 cm⁻¹, 1.5 km/s, 36 ps, 1.9%. The modes nearest Γ also stand for the longer waves that the mesh misses, so their shares, and those of the lowest frequencies, depend on the mesh.", "It would be 14% higher without four-phonon scattering, the same with one isotope of each element, and 1% lower by relaxation times, which treat every collision as resisting the flow. Tunnelling between modes gives 26% of it, or 0.25 W/(m K), which is left out of the shares of the heat above. Our own correction for the longest sound waves, which phono3py's mesh samples poorly, gives 9% of the conductivity. In grains of 100 nm, whose walls scatter every phonon, it is 0.76 W/(m K), or 81% as much. Of the heat in those grains, tunnelling aside, half is carried below 30 cm⁻¹ and nine tenths below 84, and the lowest three branches carry 74%. Tunnelling isn't calculated again for the mean values without four-phonon scattering, with one isotope of each element and in grains, but is held at 0.25 W/(m K).", "By the fitted force constants, the lowest optical mode at Γ is 37 cm⁻¹, moving the atoms mostly perpendicular to c, with 84% of its kinetic energy on Bi (56% on Bi2 and 28% on Bi1) and 13% on Te; and the lowest mode of the waves that double the cell, at q = (0, 0, 3/2), is 15 cm⁻¹, moving the atoms mostly perpendicular to c, with 74% of its kinetic energy on Bi (39% on Bi1 and 35% on Bi2) and 19% on Te. Under 40 cm⁻¹ the fit can be off by tens of cm⁻¹, and can hide a weak instability.", "At 600 K its phonons are strongly damped. Heat then also shifts their frequencies, which is left out, and can change the value by a third or more.", "A separate calculation of its harmonic spectrum, by frozen waves, found no imaginary mode at its own wavevectors."]}, "run_times": {"this_property": ["Drawing of randomly displaced supercells: 1 s on 4 vCPUs (Intel Xeon).", "r²SCAN+rVV10 single point, 88 runs: from 8 s (30 atoms, 8 k-points) to 36 s (30 atoms, 24 k-points) on 16 vCPUs, summing to 18 min.", "r²SCAN+rVV10 single point, 82 runs: from 11 s (20 atoms, 2×2×2 k-mesh) to 28 s (20 atoms, 16 k-points) on 4 vCPUs (AMD EPYC), summing to 27 min.", "r²SCAN DFPT permittivity and Born charges with their ground state (5 atoms, 200 k-points, 675-point k-mesh for the density and further k-points of its own for the field's response): 26 s on 16 vCPUs (AMD EPYC).", "phono3py and FourPhonon, phonon Boltzmann transport with three-phonon scattering and randomly sampled four-phonon processes, after a fit of force constants to given forces (5 atoms, 2,601 three-phonon q-points): 5.7 min on 16 vCPUs (AMD EPYC).", "Together these used 8.2 vCPU-hours."]}}